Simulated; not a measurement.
{"formula": "Rb2MnTe2", "space_group": "Ibam", "property": "band gap", "method": {"name": "HSE06, without phonons or spin–orbit coupling, but for the values that name the coupling", "program": "dft", "known_error": "In our tests on eight chalcogenides of divalent manganese, HSE06 missed the measured gap by 0.3 eV on average, and was about 1 eV too narrow in the one oxide."}, "notes": ["HSE06's band edges were sought on its k-mesh, at points where the ground state's bands lie at or near their edges, and where its own levels pointed to a narrower gap. So a place that symmetry doesn't fix is usually taken from those bands, and is only rough.", "Excitations within a partly filled d shell can absorb light far below this gap.", "That is with the moments along c, and is only an estimate, since a magnet's band edges may be other states in the two methods.", "Coordinates of k are in the reciprocal axes of the conventional cell.", "The remaining notes are on the crystal's structure and ground state.", "r²SCAN+rVV10 can choose the wrong magnetic order, or give one to a crystal that really has none."], "values": {"band_gap_eV": 3.15, "gap_type": "indirect", "valence_top_at": "near k = (0, 0, 0.42)", "conduction_bottom_at": "Γ", "least_direct_gap_eV": 3.3, "least_direct_gap_at": "Γ", "band_gap_with_spin_orbit_eV": 2.99}, "structure": {"cell": {"a": 7.63, "b": 14.612, "c": 6.951}, "sites": [["Rb", "8j", 0.173, 0.3558, 0], ["Mn", "4a", 0, 0, 0.25], ["Te", "8j", 0.1921, 0.105, 0]], "relaxed_in": "r²SCAN+rVV10", "starting_structure": "a measured one from the Crystallography Open Database"}, "ground_state": {"method": "r²SCAN+rVV10", "program": "dft", "energy_above_hull_meV_per_atom": 0, "band_gap_eV": 2.65, "band_gap_with_spin_orbit_eV": 2.49, "magnetic_order": "antiferromagnetic"}, "notes_on_the_results": {"notes": ["The gap with spin–orbit coupling is HSE06's, less the 0.16 eV that the coupling takes from the gap in r²SCAN+rVV10 on this structure."]}, "run_times": {"this_property": ["HSE06 single point with band energies (10 atoms, 16 k-points, bands at 5 k-points, spin-polarised): 70 s on 16 vCPUs (AMD EPYC)."]}}